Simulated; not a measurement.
{"formula": "Gd6C3Cl5", "space_group": "C2/m", "property": "magnetic ground state among collinear orders", "method": {"name": "r²SCAN", "program": "dft", "known_error": "On compounds whose moments are Gd's in our tests, it told rightly whether a magnet has a net moment or is an antiferromagnet in 74 of 88, and gave a net moment to 14 of the 68 antiferromagnets. Its competing phases and elements may have used one too. Put on one zero, their energies agreed within 0.13 meV per atom in nine of ten, but about one magnetic run in fifty ended in another state."}, "notes": ["The moments are spins alone, and a site's is that within a sphere whose radius is about 0.4 of its atom's shortest bond.", "A label such as Gd1 counts that element's sites, in the structure's order.", "Without a U, r²SCAN can turn an insulating oxide or halide with moments into a metal.", "r²SCAN can choose the wrong magnetic order in a metal."], "caution": "Some of these results are doubtful; see the notes after them.", "structure": {"cell": {"a": 16.5, "b": 3.696, "c": 12.822, "beta": 127.56}, "sites": [["Gd", "4i", 0.072, 0, 0.7176], ["Gd", "4i", 0.1819, 0, 0.0439], ["Gd", "4i", 0.4556, 0, 0.8405], ["C", "2a", 0, 0, 0], ["C", "4i", 0.3761, 0, 0.1277], ["Cl", "2d", 0, 0.5, 0.5], ["Cl", "4i", 0.1242, 0, 0.3696], ["Cl", "4i", 0.2496, 0, 0.7445]], "relaxed_in": "r²SCAN", "starting_structure": "a measured one from the Crystallography Open Database"}, "values": {"magnetic_order": "antiferromagnetic", "kind_of_order_is_decided_in_this_method": false, "net_moment_μB_per_formula_unit": 0.0, "site_moments_μB": {"Gd1": [6.95, -6.95], "Gd2": [7.01, -7.01], "Gd3": [6.96, -6.96], "C2": [0.21, -0.21]}, "list_of_orders": [{"order": "the ground state's order (spins opposed in all of the Gd3–Gd3 pairs at 3.39 Å, none of the Gd2–Gd3 pairs at 3.50 Å, none of the Gd2–Gd2 pairs at 3.58 Å, all of the Gd1–Gd1 pairs at 4.55 Å, all of the Gd1–Gd3 pairs at 5.51 Å and all of the Gd1–Gd1 pairs at 5.86 Å)", "energy_meV_per_magnetic_atom": -3.2}, {"order": "spins opposed in none of the Gd3–Gd3 pairs at 3.39 Å, none of the Gd2–Gd3 pairs at 3.50 Å, none of the Gd2–Gd2 pairs at 3.58 Å, all of the Gd1–Gd1 pairs at 4.55 Å, none of the Gd1–Gd3 pairs at 5.51 Å and all of the Gd1–Gd1 pairs at 5.86 Å", "energy_meV_per_magnetic_atom": -0.6}, {"order": "spins opposed in all of the Gd3–Gd3 pairs at 3.39 Å, none of the Gd2–Gd3 pairs at 3.50 Å, none of the Gd2–Gd2 pairs at 3.58 Å, none of the Gd1–Gd1 pairs at 4.55 Å, all of the Gd1–Gd3 pairs at 5.51 Å and none of the Gd1–Gd1 pairs at 5.86 Å", "energy_meV_per_magnetic_atom": 0.0}, {"order": "parallel spins", "energy_meV_per_magnetic_atom": 0}]}, "ground_state": {"method": "r²SCAN", "program": "dft", "energy_above_hull_meV_per_atom": 0}, "notes_on_the_results": {"notes": ["By their coarse meshes of k-points, the list's energies can be several meV off.", "The magnetic order is undecided, since the lowest states are too close to rank with confidence. One of them has a net moment of 43.0 μB per formula unit, and the values are for another. Spins are opposed in all of the Gd3–Gd3 pairs at 3.40 Å and in none of the Gd2–Gd3 pairs at 3.50 Å. The spins form (1 0 −1) layers 3.0 to 3.3 Å apart, two up and two down. The pairs that Cl bridges at over 140° are Gd–Cl–Gd at 5.51 Å (166°) and 5.85 Å (180°), all opposed.", "This is the lowest state found from 34 collinear starts. The list's distances and energies, per Gd, are from rougher runs with fewer k-points, on the structure relaxed from parallel spins. With the two compared states relaxed and with the full k-points, this state lies 2.0 meV per Gd below parallel spins. The list leaves out further states, from +4.2 up."]}}